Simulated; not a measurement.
{"formula": "Zr2Ni", "space_group": "I4/mcm", "property": "relaxed structure and ground state", "method": {"name": "LDA", "program": "dft", "in_general": "The crystal is relaxed with density functional theory in a plane-wave PAW code, using LDA, the local density approximation, with spin. DFT starts from a learned potential's guess (PET-MAD or PET-OMat) where that lies near the starting structure, and from the starting structure too where the guess goes far. A few collinear magnetic orders are tried wherever a moment survives, and the relaxation keeps the starting symmetry unless such an order lowers it. All this is at 0 K, for perfectly ordered crystals, without zero-point energy, spin–orbit coupling, a Hubbard U or long-range dispersion forces.", "caveats": ["Its PAW files were made for PBE, and in tests two programs' LDA formation energies typically differed by 0.01 eV per atom, and by 0.02 in oxides."]}, "values": {"volume_Å3_per_atom": 17.15, "density_g_per_cm3": 7.78, "formation_energy_eV_per_atom": -0.361, "band_gap_eV": 0.0, "magnetic_order": "none"}, "structure": {"cell": {"a": 6.368, "c": 5.076}, "sites": [["Zr", "8h", 0.1627, 0.6627, 0], ["Ni", "4a", 0, 0, 0.25]], "relaxed_in": "LDA", "starting_structure": "a measured one from the Crystallography Open Database", "before_relaxation": {"space_group": "I4/mcm", "cell": {"a": 6.487, "c": 5.266}, "sites": [["Zr", "8h", 0.1641, 0.6641, 0], ["Ni", "4a", 0, 0, 0.25]]}}, "measured": ["Measured at an unlisted temperature: a = 6.487 Å and c = 5.266 Å (Zeitschrift für Physikalische Chemie (Frankfurt Am Main) 163, 219, 1989; COD 1539772). The relaxed volume is 7.1% smaller. In the measured cell, the relaxed fractional coordinates put every atom within 0.02 Å of its measured place."], "notes_on_the_results": {"notes": ["Relaxed Zr₂Ni: space group I4/mcm, 6 atoms in the primitive cell, 17.15 Å³ per atom, 7.78 g/cm³", "Neighbours: Zr has 4 Ni at 2.70 Å and 11 Zr at 2.93 to 3.37 Å. Ni has 2 Ni at 2.54 Å and 8 Zr at 2.70 Å.", "Formation energy: −0.361 eV per atom, from ω-Zr (space group P6/mmm; LDA puts this form 15 meV per atom lower than hcp Zr) and ferromagnetic fcc Ni (space group Fm-3m).", "Magnetism: no moments. No lower state came from starting with parallel or opposed spins.", "Band gap (LDA): none, so it is a metal. The density of states at the Fermi level, averaged over about 0.1 eV, is 1.02 per eV per atom."]}, "run_times": {"this_calculation": ["LDA single point, 17 runs: from 3 s (6 atoms, 7×7×7 k-mesh, light settings) to 76 s (6 atoms, 7×7×7 k-mesh, spin-polarised, light settings) on 4 vCPUs, summing to 10 min.", "LDA relaxation (6 atoms, 320 k-points, 6 steps): 36 s on 4 vCPUs (Intel Xeon).", "LDA single point with band energies (6 atoms, 8×8×8 k-mesh, bands at 216 k-points): 22 s on 4 vCPUs (Intel Xeon).", "Together these used 44 vCPU-minutes."]}}